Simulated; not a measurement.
{"formula": "VRh6Sb", "space_group": "P4/mmm", "property": "plasma frequency and Fermi velocity", "method": {"name": "r²SCAN", "program": "The DFT code and BoltzTraP2 26.3.1", "known_error": "In our tests on 28 metals, its plasma frequencies missed the measured ones by 13% in the median and were mostly too high, most of all in the magnets Fe and FeSn, at 1.7 and 2.6 times the measured."}, "notes": ["BoltzTraP2 interpolated the bands from 440 irreducible k-points. The sums over the Fermi surface are at 300 K, without spin–orbit coupling. The plasma frequency is Drude's, unscreened. All electrons are taken to have one mean free path λ, which isn't calculated. Correlations that make electrons heavier are left out."], "values": {"plasma_frequency_eV": 4.22, "rms_fermi_velocity_1e5_m_per_s": 4.25, "resistivity_times_mean_free_path_1e-16_ohm_m2": 12.3, "lowest_plasma_frequency_eV": 3.88, "highest_plasma_frequency_eV": 4.39, "resistivity_times_mean_free_path_along_best_axis_1e-16_ohm_m2": 11.6, "resistivity_times_mean_free_path_along_worst_axis_1e-16_ohm_m2": 13.9}, "structure": {"cell": {"a": 3.848, "c": 7.715}, "sites": [["V", "1a", 0, 0, 0], ["Rh", "1c", 0.5, 0.5, 0], ["Rh", "1d", 0.5, 0.5, 0.5], ["Rh", "4i", 0, 0.5, 0.2343], ["Sb", "1b", 0, 0, 0.5]], "relaxed_in": "r²SCAN", "starting_structure": "a calculated one from the Alexandria database"}, "ground_state": {"method": "r²SCAN", "program": "dft", "energy_above_hull_meV_per_atom": 0, "magnetic_order": "none"}, "notes_on_the_results": {"notes": ["The plasma frequency is 4.39 eV in the ab plane and 3.88 along c, with a root mean square of 4.22. On their own k-mesh, these sums have 0.54 states per eV and atom at the Fermi level.", "The resistivity times λ is 11.6 × 10⁻¹⁶ Ω m² in the ab plane and 13.9 along c, with a harmonic mean of 12.3."]}, "run_times": {"this_property": ["r²SCAN single point with band energies, 2 runs (8 atoms, 384 k-points): 14 s (bands at 75 k-points) and 14 s (bands at 175 k-points) on 4 vCPUs (AMD EPYC).", "r²SCAN single point with band energies, 3 runs (8 atoms, 384 k-points): from 11 s (bands at 320 k-points) to 12 s (bands at 440 k-points) on 16 vCPUs (AMD EPYC), summing to 35 s.", "BoltzTraP2, band interpolation and Boltzmann transport, 3 runs (8 atoms): from 4 s (8 bands, 75 irreducible k-points) to 4 s (8 bands, 440 irreducible k-points) on 4 vCPUs (AMD EPYC), summing to 12 s.", "Together these used 12 vCPU-minutes."]}}